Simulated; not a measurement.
{"subject": "A step of wet etching: the Ge–O bond of Ge(SiH₃)₃–OH, attacked in water by H₂O₂, keeping its O–O bond, with 3 further water molecules", "context": "The cluster is a free molecule that stands for one site of SiGe, with no lattice to hold it. The etchant is met in peroxide baths. Clusters and etchants are crossed systematically, so this needn't be a workable etch, and one step's rate isn't a film's etch rate.", "cluster_smiles": "[SiH3][Ge:1]([SiH3])([SiH3])[OH:2]", "etchant_smiles": "[OH:3]O", "numbered_atoms": "1 is the centre, 2 leaves it, and 3 or an atom like it attacks. Protons on N, O, S and halogens are free to move, so the names are of the starting forms.", "total_charge": 0, "method": {"search": "A learned potential (OrbMol-v2), with a correction for the solvent that we fitted to DFT, searched at random for the complexes, intermediates and saddles, with protons passing directly or by way of the other molecules. It kept only paths on which the named etchant breaks the named bond, though a water may bind the centre too, and which leave the cluster's other bonds whole. So an attack by another of the molecules, on another bond or on a capping group may be faster. Most of that search ran on a quicker network that we taught to copy the potential, which then refined the lowest. All structures are closed shells, so no path by way of radicals, or of the solid's own electrons and holes, was searched.", "structures_and_vibrations": "B3LYP-D4 in PySCF, in a C-PCM continuum of water with SMD's radii (but at least 2 Å for metals), then converged the lowest candidates, followed each saddle downhill to both its ends by relaxations in short steps, and gave the vibrations, by differences of its forces. Its basis is def2-SVP on H to F, and def2-TZVP on heavier atoms without the main groups' f functions, with diffuse functions on N, chalcogens and halogens. Every structure, vibration and energy here is from DFT or beyond. ", "energies": "Final energies are single points by PySCF, in the def2-TZVPD basis with density fitting, in SMD's continuum of water at 25 °C, with SMD18's radii for Br and I and at least 2 Å for each metal. Elements past Kr have def2's scalar-relativistic core potentials, and there is no other relativity, no spin–orbit coupling and no counterpoise correction. The second continuum is C-PCM, with 1.2 times the van der Waals radii (1.32 Å for H, and at least 2.4 Å for metals) and no surface tensions. The values in a vacuum are on the same structures. There most ions with two or more negative charges don't bind their last electrons, which only the basis holds in. CCSD(T) is a composite estimate of its basis limit in a vacuum, with ωB97M-V's solvation energy added: Hartree–Fock in quadruple zeta, MP2's correlation extrapolated from triple and quadruple zeta (both by PySCF), and Psi4's DLPNO-CCSD(T) less its local MP2 in triple zeta, with its normal cut-offs, but for a tight one on pairs and looser ones on triples. The bases are jun-cc-pV(n+d)Z for H, B to F and Al to Cl, cc-pwCVnZ for the d block, and aug-cc-pwCVnZ less its highest diffuse shell for the heavier p block, with core potentials from Cu on. The d block's outer cores and the heavier p block's d shells are correlated, and other cores are frozen. On 14 small reactions of ours, the local approximation was 0.014 eV (0.6% of their mean size) from canonical CCSD(T) on average, and at most 0.04 eV (3%), and bound every complex a little too weakly.", "charges_and_bond_orders": "Charges, Wiberg's bond orders (both in intrinsic atomic orbitals) and frontier levels are ωB97M-V's in SMD. Atoms are numbered by their lines in that point's own structure, and angles are in degrees.", "free_energies": "A free energy adds to each method's energy the zero-point and thermal terms of a rigid rotor and harmonic oscillator, with Grimme's free-rotor entropy for soft modes, at 1 mol/L. Each state is the lowest arrangement that was found for it, with no symmetry number or entropy of conformers, so values are for one bond. Changes of conformer and of hydrogen bonds, the moves of protons away from an intermediate's centre or within the reactants' and products' complexes, and a metal's uptake of water are all taken to be fast.", "barriers_and_rates": "The barrier is the largest rise in free energy along the path, from the separate reactants, their complex, or any intermediate that is reached before that rise's top. B3LYP-D4, with estimated thermal terms, judges which minima off the path are so reached. But where such a minimum seemed deep enough to raise the barrier, and its way in lay within about 30 kJ/mol of that top, ωB97M-V at 25 °C settles it for all methods. Every method's barrier is along the path that is lowest by ωB97M-V, which needn't be its own lowest. Rates are Eyring's, with no tunnelling or recrossing. The continuum is that of pure water at 25 °C at every temperature, which is a rough stand-in for a hot or concentrated bath, and its own entropy is counted in the energy. Bringing molecules together costs a gas's entropy here, so a barrier from the separate reactants probably grows too fast with temperature, by roughly 15 kJ/mol in 100 K, and these rates give no reliable activation energy."}, "known_errors": "These calculations missed their check against measurements, in every method. On 31 measured rates of molecules in water, ωB97M-V's barriers are 13 kJ/mol (17%) off on average, which is over a hundredfold in rate. It orders 49 of 53 clearly different pairs of molecules' rates rightly, but its differences are about as far off as the measured ones are large. Against 19 etch rates of Si, Ge and their compounds, each taken as one site's barrier, it's 27 kJ/mol (30%) off, and orders only 16 of 21 clear pairs rightly, so it doesn't predict selectivities. Its 22 activation energies are 30 kJ/mol (51%) too low on average. No molecule tested an oxidation, fluoride's attack on Si, or any bond of Si or Ge but Si–O, and nothing tested HfO₂, ZrO₂, a low-k film or any III–V compound but AlN. In our own tests, three new searches in place of the one, with an earlier and less thorough way of following them up, moved 102 barriers by 4 kJ/mol (6%) on average, 13 of them by over 10, and by at most 26. Converging and vibrating the structures again in a triple-zeta basis on every atom moved 21 smaller cases' barriers by 1.2 kJ/mol (1.4%) on average, and by at most 4. The forces leave out the grid's response. Adding it, on a finer grid, moved 34 structures' free energies by 0.3 kJ/mol on average (0.4% of a typical barrier), and by at most 3.", "separate_reactants": {"about": "The zero of every level is the cluster alone at 1 mol/L, and the etchant together with its waters at 1 mol/L, each in the continuum.", "cluster": {"centre": "Ge2", "centre's_charge": 0.33, "centre's_neighbours": [{"atoms": "Ge2–O1", "group": "OH, which leaves", "length_ang": 1.852, "bond_order": 0.73, "charge": -0.89, "hydrogen_bonds_accepted": 0}, {"atoms": "Ge2–Si3", "group": "SiH₃", "length_ang": 2.396, "bond_order": 0.97, "charge": 0.44, "angle_from_the_leaving_atom": 102}, {"atoms": "Ge2–Si4", "group": "SiH₃", "length_ang": 2.404, "bond_order": 0.96, "charge": 0.42, "angle_from_the_leaving_atom": 107}, {"atoms": "Ge2–Si5", "group": "SiH₃", "length_ang": 2.404, "bond_order": 0.96, "charge": 0.42, "angle_from_the_leaving_atom": 107}], "highest_filled_eV": -9.252, "lowest_empty_eV": 0.746}, "etchant_with_its_waters": {"molecules": "H₂O₂ + 3 H₂O", "highest_filled_eV": -10.452}}, "mechanism": "direct: no adduct of the new group was found to lie on the path", "lowest_path_found": [{"point": "the reactants' complex", "molecules": "GeSi₃H₁₀O + H₂O₂ + 3 H₂O", "free_energy_at_25_C_kJ_per_mol": {"ωB97M-V": 21.2, "PBE0-D3(BJ)": 16.0, "r²SCAN-D4": 14.4, "LC-ωPBE-D3(BJ)": 21.1, "ωB97M-V in C-PCM": 18.3}, "energy_without_thermal_terms_by_ωB97M-V_kJ_per_mol": -34.0, "centre": "Ge2", "centre's_charge": 0.31, "centre's_neighbours": [{"atoms": "Ge2–O5", "group": "OH, which leaves", "length_ang": 1.854, "bond_order": 0.7, "charge": -0.8, "hydrogen_bonds_accepted": 2}, {"atoms": "Ge2–Si1", "group": "SiH₃", "length_ang": 2.402, "bond_order": 0.96, "charge": 0.44, "angle_from_the_leaving_atom": 106}, {"atoms": "Ge2–Si3", "group": "SiH₃", "length_ang": 2.402, "bond_order": 0.96, "charge": 0.43, "angle_from_the_leaving_atom": 106}, {"atoms": "Ge2–Si4", "group": "SiH₃", "length_ang": 2.396, "bond_order": 0.97, "charge": 0.45, "angle_from_the_leaving_atom": 101}], "imaginary_modes_counted_as_real_per_cm": ["10i"]}, {"point": "saddle 1", "what": "Between the two ends of its descents, Ge2–O7 forms, Ge2–O5 breaks, H24 moves from O8 to O10, H25 moves from O7 to O9, H26 moves from O9 to O8 and H27 moves from O10 to O5.", "unstable_mode_per_cm": "311i", "that_mode_mostly_changes": ["O9–H26", "O8–H26"], "free_energy_at_25_C_kJ_per_mol": {"ωB97M-V": 100.9, "PBE0-D3(BJ)": 97.9, "r²SCAN-D4": 82.7, "LC-ωPBE-D3(BJ)": 101.8, "ωB97M-V in C-PCM": 107.3}, "energy_without_thermal_terms_by_ωB97M-V_kJ_per_mol": 44.6, "centre": "Ge2", "centre's_charge": 0.32, "centre's_neighbours": [{"atoms": "Ge2–O5", "group": "OH, which leaves", "length_ang": 2.005, "bond_order": 0.49, "charge": -0.9, "hydrogen_bonds_accepted": 1}, {"atoms": "Ge2–Si1", "group": "SiH₃", "length_ang": 2.412, "bond_order": 0.95, "charge": 0.42, "angle_from_the_leaving_atom": 95}, {"atoms": "Ge2–Si3", "group": "SiH₃", "length_ang": 2.399, "bond_order": 0.97, "charge": 0.42, "angle_from_the_leaving_atom": 99}, {"atoms": "Ge2–Si4", "group": "SiH₃", "length_ang": 2.405, "bond_order": 0.95, "charge": 0.42, "angle_from_the_leaving_atom": 88}, {"atoms": "Ge2–O7", "group": "O(O)", "length_ang": 2.227, "bond_order": 0.3, "charge": -0.55, "hydrogen_bonds_accepted": 1, "angle_from_the_leaving_atom": 167}], "other_changing_bonds": [{"atoms": "O7–H25", "length_ang": 1.506, "bond_order": 0.21}, {"atoms": "O8–H24", "length_ang": 1.034, "bond_order": 0.64}, {"atoms": "O8–H26", "length_ang": 1.133, "bond_order": 0.5}, {"atoms": "O9–H25", "length_ang": 1.041, "bond_order": 0.64}, {"atoms": "O9–H26", "length_ang": 1.304, "bond_order": 0.34}, {"atoms": "O10–H24", "length_ang": 1.534, "bond_order": 0.2}]}, {"point": "the products' complex", "molecules": "GeSi₃H₁₀O₂ + 4 H₂O", "free_energy_at_25_C_kJ_per_mol": {"ωB97M-V": 18.8, "PBE0-D3(BJ)": 15.6, "r²SCAN-D4": 13.0, "LC-ωPBE-D3(BJ)": 20.1, "ωB97M-V in C-PCM": 16.9}, "energy_without_thermal_terms_by_ωB97M-V_kJ_per_mol": -36.1, "centre": "Ge2", "centre's_charge": 0.29, "centre's_neighbours": [{"atoms": "Ge2–O5", "group": "OH₂, which leaves", "length_ang": 5.08, "bond_order": 0, "charge": -0.79, "hydrogen_bonds_accepted": 1}, {"atoms": "Ge2–Si1", "group": "SiH₃", "length_ang": 2.403, "bond_order": 0.96, "charge": 0.45}, {"atoms": "Ge2–Si3", "group": "SiH₃", "length_ang": 2.402, "bond_order": 0.96, "charge": 0.45}, {"atoms": "Ge2–Si4", "group": "SiH₃", "length_ang": 2.404, "bond_order": 0.96, "charge": 0.43}, {"atoms": "Ge2–O7", "group": "O(O)", "length_ang": 1.882, "bond_order": 0.67, "charge": -0.48, "hydrogen_bonds_accepted": 1}]}], "barrier": {"at_25_C_kJ_per_mol": {"ωB97M-V": 100.9, "PBE0-D3(BJ)": 97.9, "r²SCAN-D4": 82.7, "LC-ωPBE-D3(BJ)": 101.8, "ωB97M-V in C-PCM": 107.3}, "range_over_the_methods_kJ_per_mol": 24.6, "that_range_as_percent_of_ωB97M-V's_barrier": 24, "by_ωB97M-V_it_runs": "from the separate reactants to saddle 1", "its_parts_by_ωB97M-V_kJ_per_mol": {"energy_in_a_vacuum": 8.6, "the_continuum": 36.0, "zero_point_energy": -2.9, "thermal_enthalpy": -4.6, "minus_T_times_entropy": 63.8}, "the_same_rise_by_the_structures'_B3LYP-D4_kJ_per_mol": 98.7}, "rates": [{"celsius": 25, "barrier_by_ωB97M-V_kJ_per_mol": 100.9, "log10_of_the_rate_per_second_with_1_mol_per_L_of_etchant": {"ωB97M-V": -4.9, "PBE0-D3(BJ)": -4.4, "r²SCAN-D4": -1.7, "LC-ωPBE-D3(BJ)": -5.0, "ωB97M-V in C-PCM": -6.0}, "log10_of_the_dilute_rate_constant_from_the_separate_reactants_by_ωB97M-V_L_per_mol_s": -4.9}, {"celsius": 80, "barrier_by_ωB97M-V_kJ_per_mol": 112.7, "log10_of_the_rate_per_second_with_1_mol_per_L_of_etchant": {"ωB97M-V": -3.8, "PBE0-D3(BJ)": -3.3, "r²SCAN-D4": -1.1, "LC-ωPBE-D3(BJ)": -3.9, "ωB97M-V in C-PCM": -4.7}}], "net_reaction": {"about": "That bond's reaction with the neutral reagent, between separate molecules in the continuum with no explicit water, each at 1 mol/L but for water, which is pure. Against eight measured equilibria, ωB97M-V's net reactions are 28 kJ/mol (109%) too favourable for the four in which HF replaces a borate's OH, and 6 (47%) off on average for the rest.", "smiles": "OO + [OH][Ge]([SiH3])([SiH3])[SiH3] >> O + O[O][Ge]([SiH3])([SiH3])[SiH3]", "free_energy_at_25_C_kJ_per_mol": {"ωB97M-V": 3.7, "PBE0-D3(BJ)": 5.7, "r²SCAN-D4": 1.1, "LC-ωPBE-D3(BJ)": 6.6, "CCSD(T)": 1.0, "ωB97M-V in C-PCM": 2.7}, "energy_without_thermal_terms_by_ωB97M-V_kJ_per_mol": -8.1}, "other_saddles_or_held_points": {"about": "These are the structures' own B3LYP-D4 energies, with no thermal terms, above the reactants' complex. None is on the paths above.", "list": [{"between": ["the products' complex", "an adduct"], "is_a_saddle": true, "energy_kJ_per_mol": 85.4, "changing_bonds_ang": ["Ge–O 2.04", "O–H 1.52", "O–H 1.12", "O–H 1.32", "O–H 1.04"]}, {"between": ["the products' complex", "an adduct"], "is_a_saddle": false, "energy_kJ_per_mol": 93.0, "changing_bonds_ang": ["Ge–O 3.46"]}, {"between": ["the products' complex", "a side reaction's product"], "is_a_saddle": true, "energy_kJ_per_mol": 95.0, "changing_bonds_ang": ["Si–O 3.14", "Ge–O 1.98", "Ge–O 2.36"]}, {"between": ["the reactants' complex", "a side reaction's product"], "is_a_saddle": true, "energy_kJ_per_mol": 98.0, "changing_bonds_ang": ["Si–O 3.49"]}]}, "starts_in_the_search": 8997, "series": ["Ge–OH, with H or SiH₃ on the centre, in which what changes is the number of SiH₃ groups on the centre", "Ge(SiH₃)₃–OH with each etchant"], "structures_ang": {"the separate cluster": ["O 1.787 0.954 -0.810", "Ge 0.280 0.121 -0.129", "Si 0.754 -2.191 -0.544", "Si 0.159 0.656 2.212", "Si -1.613 0.937 -1.366", "H 1.730 1.917 -0.717", "H 2.006 -2.586 0.151", "H -0.370 -3.017 -0.034", "H 0.911 -2.425 -2.002", "H 1.381 0.179 2.909", "H 0.044 2.127 2.390", "H -1.032 0.000 2.812", "H -1.741 2.407 -1.185", "H -2.851 0.278 -0.875", "H -1.443 0.642 -2.812"], "the reactants' complex": ["Si -1.881 0.650 -2.722", "Ge -1.627 0.262 -0.365", "Si -2.634 -1.775 0.413", "Si -2.109 2.171 1.000", "O 0.192 0.062 -0.070", "O 3.777 -0.527 1.584", "O 3.705 -0.406 0.148", "O 1.195 -0.765 2.302", "O 1.719 -1.953 -1.061", "O 2.237 1.815 -0.186", "H -1.335 -0.505 -3.481", "H -1.142 1.879 -3.110", "H -3.320 0.817 -3.052", "H -2.289 -1.983 1.843", "H -4.111 -1.697 0.271", "H -2.126 -2.923 -0.381", "H -1.779 1.870 2.417", "H -3.550 2.514 0.892", "H -1.293 3.327 0.545", "H 0.606 -0.692 -0.561", "H 2.826 -0.682 1.854", "H 3.267 0.486 0.016", "H 0.738 -0.451 1.479", "H 0.898 -1.680 2.419", "H 1.906 -1.966 -2.012", "H 2.500 -1.512 -0.652", "H 1.399 1.286 -0.136", "H 2.231 2.378 0.603"], "saddle 1": ["Si 1.331 1.566 -0.727", "Ge 0.672 -0.312 0.636", "Si 2.056 -0.495 2.588", "Si -1.211 -1.802 0.765", "O 1.581 -1.679 -0.516", "O -0.136 2.420 1.771", "O -0.731 1.098 1.637", "O -1.773 0.382 -2.420", "O -2.398 1.343 -0.271", "O 0.099 -1.350 -2.682", "H 2.369 2.366 -0.025", "H 1.960 1.051 -1.975", "H 0.220 2.466 -1.122", "H 1.729 -1.724 3.363", "H 3.493 -0.568 2.207", "H 1.875 0.677 3.488", "H -2.205 -1.356 1.776", "H -0.691 -3.130 1.190", "H -1.920 -1.984 -0.527", "H 2.505 -1.452 -0.704", "H 0.311 2.364 2.633", "H -3.250 0.985 0.025", "H -1.512 1.121 -2.996", "H -1.015 -0.320 -2.457", "H -1.736 1.269 0.529", "H -2.029 0.795 -1.396", "H 0.705 -1.524 -1.893", "H -0.298 -2.208 -2.898"], "the products' complex": ["Si 1.713 2.319 0.727", "Ge -0.304 1.081 1.141", "Si -2.027 2.320 2.266", "Si 0.092 -1.121 2.023", "O 0.620 -3.160 -1.499", "O -2.275 0.355 -0.641", "O -0.936 0.903 -0.622", "O 2.395 -1.097 -1.696", "O 0.640 0.659 -2.813", "O -1.885 -2.255 -0.986", "H 2.721 1.447 0.074", "H 2.243 2.793 2.031", "H 1.420 3.483 -0.146", "H -1.479 2.854 3.539", "H -2.458 3.447 1.402", "H -3.190 1.448 2.565", "H -1.173 -1.890 2.117", "H 1.059 -1.846 1.164", "H 0.667 -0.959 3.383", "H 0.658 -3.607 -2.358", "H -2.106 -0.625 -0.772", "H 0.010 0.770 -2.060", "H 1.287 -2.428 -1.559", "H 2.632 -0.746 -0.824", "H 0.971 1.551 -2.998", "H 1.821 -0.398 -2.103", "H -0.960 -2.569 -1.171", "H -2.155 -2.729 -0.185"]}, "run_times": ["search by a learned potential (OrbMol-v2) plus a model of solvation (28 atoms): 1,035 s on 32 vCPUs (AMD EPYC).", "convergence of saddles, with the descents to their ends, by B3LYP-D4 in C-PCM water, in PySCF, 12 runs (28 atoms): 161 to 3,337 s each on 8 vCPUs (AMD EPYC, Intel Xeon).", "relaxation of the lowest candidates by B3LYP-D4 in C-PCM water, in PySCF, 3 runs (16 to 28 atoms): 193 to 490 s each on 8 vCPUs (AMD EPYC).", "vibrations by B3LYP-D4 in C-PCM water, in PySCF, 3 runs (28 atoms): 482 to 690 s each on 32 vCPUs (AMD EPYC, Intel Xeon).", "def2-TZVPD single points in PySCF, in four functionals in SMD water, and in ωB97M-V also in C-PCM and a vacuum, 10 runs (3 to 28 atoms): 18 to 1,360 s each on 4 vCPUs (AMD EPYC, Intel Xeon).", "search by a learned potential (OrbMol-v2) plus a model of solvation, 3 runs (13 to 16 atoms): 30 to 121 s each on 16 vCPUs (AMD EPYC).", "relaxation of the lowest candidates by B3LYP-D4 in C-PCM water, in PySCF, 4 runs (3 to 15 atoms): 17 to 130 s each on 4 vCPUs (AMD EPYC).", "vibrations by B3LYP-D4 in C-PCM water, in PySCF, 2 runs (15 to 16 atoms): 189 to 193 s each on 16 vCPUs (AMD EPYC).", "vibrations by B3LYP-D4 in C-PCM water, in PySCF, 3 runs (3 to 13 atoms): 7 to 184 s each on 4 vCPUs (AMD EPYC, Intel Xeon).", "search by a learned potential (OrbMol-v2) plus a model of solvation, 2 runs (3 to 4 atoms): 10 to 60 s each on 4 vCPUs (AMD EPYC)."]}